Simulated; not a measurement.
{"formula": "Mg(OH)2", "space_group": "P-3m1", "property": "the elastic constants, and the bulk, shear and Young's moduli, in a hybrid", "method": {"name": "small strains in a hybrid, starting from the crystal as relaxed in HSEsol", "program": "dft", "run_in": "HSEsol", "as_run": ["The DFT code strained the relaxed crystal in HSEsol. Its stresses are corrected for a coarse k-mesh by runs of r²SCAN."], "by_quantity": ["bulk modulus: HSEsol, Hill's mean"], "in_general": "The crystal is strained slightly along each independent direction, in the hybrid that relaxed it and its own magnetic order. Each cell's atoms are relaxed on a coarse k-mesh, and r²SCAN's change of stress on a fine one corrects for that, except in a magnetic or correlated insulator, or where a strain nearly closes r²SCAN's gap. The moduli are Hill's means at 0 K. The DFT code relaxes the crystal and each strained cell's atoms, and gives the stresses. Our own scripts combine them and fit the constants."}, "notes": ["The DFT code strained the relaxed crystal in HSEsol. Its stresses are corrected for a coarse k-mesh by runs of r²SCAN."], "values": {"bulk_modulus_in_GPa": 57, "shear_modulus_in_GPa": 44, "Young's_modulus_in_GPa": 104}, "structure": {"cell": {"a": 3.122, "c": 4.599}, "sites": [["Mg", "1a", 0, 0, 0], ["O", "2d", "1/3", "2/3", 0.2247], ["H", "2d", "1/3", "2/3", 0.4334]], "relaxed_in": "HSEsol", "starting_structure": "a measured one from the Crystallography Open Database"}, "notes_on_the_results": {"notes": ["Elastic constants in GPa (atoms relaxed under strains of about 1%, x along a and y in the plane of a and b): C₁₁ = 176, C₁₂ = 50.2, C₁₃ = 13.4, C₃₃ = 70.8, C₄₄ = 28.9, C₁₄ = −1.0.", "A polycrystal, by Hill's mean: bulk modulus 57.0 GPa, shear modulus 43.5 GPa, Young's modulus 104 GPa, Poisson's ratio 0.20.", "Held at the hybrid's lattice and not its own, and with its atoms relaxed, r²SCAN gives a bulk modulus of 65.2 GPa and a shear modulus of 46.7 GPa."]}, "run_times": {"this_calculation": ["r²SCAN relaxation in a fixed cell for the elastic constants, 5 runs (5 atoms, 486 k-points): from 4 s (3 steps) to 10 s (5 steps) on 4 vCPUs (AMD EPYC), summing to 42 s.", "HSEsol relaxation in a fixed cell for the elastic constants, 4 runs (5 atoms, 100 k-points): from 6 s to 18 s (both of those: 2 steps) on 16 vCPUs (AMD EPYC), summing to 38 s.", "r²SCAN single point for the elastic constants, 8 runs (5 atoms): from 1 s (100 k-points) to 2 s (486 k-points) on 4 vCPUs (AMD EPYC), summing to 13 s.", "Together these used 14 vCPU-minutes."]}}